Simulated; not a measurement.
{"formula": "LaPtGeO", "space_group": "P4/nmm", "property": "relaxed structure and formation energy", "method": {"name": "r²SCAN", "program": "our DFT code", "known_error": "On compounds other than oxides and halides in our tests, it missed measured formation enthalpies by 0.06 eV per atom and volumes by 1.6% on average. Its competing phases and elements may have used any of our builds. Put on one zero, their energies agreed within 0.13 meV per atom in nine of ten, but about one magnetic run in fifty ended in another state."}, "notes": ["A learned potential took the relaxation's first steps, and DFT finished it. No distortion of lower symmetry was looked for, except any that an order of spins or orbitals brings, so the crystal may be unstable against one.", "The values with spin–orbit coupling rest on a further run, with no atom moved. All the others leave it out. In our tests on six compounds, our DFT code and VASP differed by 0.01 eV per atom on average in the coupling's effect on the formation energy.", "The hull is built from a list of measured and predicted phases of these elements, in the same method. Most of those were relaxed by a learned potential and then loosely by DFT, which in a few left the potential's cell as it was.", "In our tests the cohesive energies of 22 transition metals missed by 0.4 eV per atom on average, and a compound carries its elements' errors in proportion.", "The states at the Fermi level are averaged over about 0.1 eV.", "The formation energy is relative to double hcp La, fcc Pt, diamond Ge and O₂ molecules.", "Our list of phases has no other structure of this formula, so none was compared."], "values": {"formation_energy_eV_per_atom": -2.042, "energy_above_hull_meV_per_atom": 7, "cohesive_energy_eV_per_atom": 6.12, "band_gap_eV": 0.0, "states_at_fermi_level_per_eV_per_atom": 0.29, "unenhanced_sommerfeld_coefficient_mJ_per_K2_per_mol_of_atoms": 0.68, "density_g_per_cm3": 9.28, "volume_Å3_per_atom": 18.91, "magnetic_order": "none", "formation_energy_with_spin_orbit_eV_per_atom": -2.026, "band_gap_with_spin_orbit_eV": 0.0, "states_at_fermi_level_with_spin_orbit_per_eV_per_atom": 0.29, "dimensions_of_bonding": 3, "is_polar": false, "nearest_neighbours_Å": {"La–O": 2.41, "Pt–Ge": 2.49}, "neighbours": {"La": "4 O at 2.41 Å, 4 Ge at 3.48 Å, 4 Pt at 3.74 Å and 4 La at 3.77 Å [1 more Ge at 4.06 Å]", "Pt": "4 Ge at 2.49 Å and 4 Pt at 2.99 Å", "Ge": "4 Pt at 2.49 Å and 4 La at 3.48 Å [1 more La at 4.06 Å]", "O": "4 La at 2.41 Å [OLa₄ tetrahedron, angles 103 to 123°]"}, "shortest_distances_of_other_pairs_Å": {"Ge–Ge": 3.97}, "lowest_mixture_of_other_formulas": [{"formula": "La2O3", "space_group": "P-3m1", "share_of_atoms": 0.417, "formation_energy_eV_per_atom": -3.683, "structure_is_from": "the Materials Project"}, {"formula": "LaPt2Ge2", "space_group": "P2_1/c", "share_of_atoms": 0.417, "formation_energy_eV_per_atom": -1.045, "structure_is_from": "the Materials Project"}, {"formula": "PtGe", "space_group": "Pnma", "share_of_atoms": 0.167, "formation_energy_eV_per_atom": -0.471, "structure_is_from": "the Materials Project"}], "energy_above_that_mixture_meV_per_atom": 7}, "structure": {"origin_choice": 2, "cell": {"a": 4.233, "c": 8.445}, "sites": [["La", "2c", 0.25, 0.25, 0.3647], ["Pt", "2a", 0.75, 0.25, 0], ["Ge", "2c", 0.25, 0.25, 0.8451], ["O", "2b", 0.75, 0.25, 0.5]], "relaxed_in": "r²SCAN", "before_relaxation": {"source": "a guess, made by putting other elements into another crystal's structure, and relaxing or resizing it with learned potentials", "space_group": "P4/nmm", "origin_choice": 2, "cell": {"a": 4.193, "c": 8.525}, "sites": [["La", "2c", 0.25, 0.25, 0.3636], ["Pt", "2a", 0.75, 0.25, 0], ["Ge", "2c", 0.25, 0.25, 0.8418], ["O", "2b", 0.75, 0.25, 0.5]]}}, "notes_on_the_results": {"notes": ["Through its 4 O, La shares edges with 4 La, and corners with 4 La (La–O–La 123°). That count leaves out Pt and Ge.", "The relaxed crystal is itself among the listed phases, one built by analogy with a form of LaRhGeO.", "No lower state came from starting with parallel or opposed spins."]}, "run_times": {"relaxation_and_ground_state": ["The learned potential PET-MAD, first guess at the structure, which DFT may not use (8 atoms): 15 s on 4 vCPUs (AMD EPYC).", "Our DFT code, r²SCAN single point, 10 runs: from 9 s (8 atoms, 216 k-points, spin-polarised, light settings) to 25 s (16 atoms, 144 k-points, spin-polarised, light settings) on 4 vCPUs (AMD EPYC), summing to 2.2 min.", "Our DFT code, r²SCAN single point, 2 runs (16 atoms, spin-polarised, light settings): 9 s (147 k-points) and 12 s (108 k-points) on 16 vCPUs (AMD EPYC).", "Our DFT code, r²SCAN relaxation (8 atoms, 294 k-points, 6 steps): 21 s on 4 vCPUs (AMD EPYC).", "Our DFT code, r²SCAN relaxation (8 atoms, 576 k-points, 5 steps): 11 s on 16 vCPUs (AMD EPYC).", "Our DFT code, r²SCAN single point with band energies (8 atoms, 294 k-points, bands at 158 k-points): 21 s on 4 vCPUs (AMD EPYC).", "Our DFT code, r²SCAN single point with density of states (8 atoms, 128 k-points, 1,024-point k-mesh for the density of states): 19 s on 4 vCPUs (AMD EPYC).", "Our DFT code, r²SCAN+SOC single point with density of states (8 atoms, 128 k-points, 1,024-point k-mesh for the density of states): 18 s on 16 vCPUs (AMD EPYC).", "Together these used 27 vCPU-minutes."]}}